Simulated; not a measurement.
{"formula": "Si", "crystal": "Si", "space_group": "Fd-3m", "property": "how much a point defect lowers the lattice thermal conductivity", "of": {"defect": "Br on Si's site", "site": "8a (0.125, 0.125, 0.125)", "charge": 1, "unpaired_electrons": 0, "guest's_distance_from_that_site_in_r²SCAN_Å": 0.0, "masses_amu": {"Br": 79.9, "Si": 28.1}, "1e20_per_cm3_as_percent_of_the_atoms": 0.2}, "series": ["Defects on Si's site in Si, at a charge of +1, as scatterers of heat", "Br on Si's site in Si, at each charge, as a scatterer of heat", "Br on Si's site in different crystals, at a charge of +1, as a scatterer of heat"], "method": {"programs": "VASP 6.6.1 for the forces, phono3py 4.13 for three-phonon scattering and the Boltzmann equation, FourPhonon 1.3 for four-phonon scattering, and our own scripts for the sum over the three lowest branches, isotope scattering (by Tamura's formula), relaxations, force constants and T-matrix", "steps": ["The defect's spin and starting structure were taken from a separate search of ours in VASP, among several structures. By that search's energies in r²SCAN, set against HSE06's band edges, this is its stable charge for Fermi levels from 0.25 to 0.91 eV above the valence-band top, in a gap of 1.14 eV.", "It was relaxed in r²SCAN in supercells of 64 and 216 sites, and from r²SCAN's structure in HSE06 and in PBEsol in 64, each at that method's own lattice constants, in a uniform background charge. Since one k-point can distort a defect in the small supercell, r²SCAN relaxed it there with 4 symmetric ones, and the force that one alone then leaves was taken out of the other two methods' relaxations. Its distances and stretching constants are given for the large supercell in r²SCAN, and for the small one in the other two.", "In each of those, force constants were calculated for the guest and its first neighbours, and for any far-moved or spin-bearing atoms and their neighbours, by moves of ±0.02 Å, with symmetry used for equivalent atoms. HSE06 and PBEsol take the change from the small supercell to the large one from r²SCAN. Further out, to about 11 Å, the change in the force constants comes from the defect's strain and the pure crystal's third-order constants.", "Each phonon's rate of scattering is the T-matrix's, which holds to all orders for one defect in an endless crystal (after Mingo and others, 2010). It's averaged over the defect's orientations, multiplied by the concentration, and added to the phonon's other rates. A rate that is given for a frequency is a weighted mean over the phonons within about 12% of it, each scaled to it as the fourth power (or within about 20% and as the square, for the pure crystal's). So near a sharp resonance it can be far from the rate at that very frequency. Mass and bonds interfere, so their separate parts don't add up to the whole. A resonance here is a frequency at which one scattering channel's phase shift rises through an odd multiple of π/2, where that channel scatters as strongly as it can. It may be sharp or very broad, and is counted only if the shift goes on by at least 0.1π before it falls back. The shifts are found with the crystal's spectrum smoothed over about 0.2% of its highest frequency, so a resonance that needs a sharper feature of that spectrum, such as a flat band's edge, isn't counted. In 200 tests on coarser grids of frequencies and wavevectors, 96% gave the same result within 3%. In the others the lowest resonance moved by up to 60%, or was found on only one grid.", "The pure crystal was relaxed in each method, at 0 K and with no thermal expansion. HSE06's was relaxed in r²SCAN with the hybrid's change in the forces and stress added, as found in a supercell of 64 atoms.", "Its harmonic force constants come from moving each atom by ±0.02 Å, in r²SCAN in a supercell of 216 atoms. HSE06's and PBEsol's are those, plus the method's own difference from r²SCAN in 64 atoms. Each supercell has one k-point, away from Γ, and a cutoff of 420 eV.", "Its third- and fourth-order constants were fitted to the forces in small, randomly shaken supercells, in r²SCAN and in PBEsol. HSE06 has no fit of its own. It takes r²SCAN's, with the third order multiplied by 1.02, the ratio of the two methods' cubic forces in one shaken supercell.", "The conductivity is the lattice's alone, with three-phonon, four-phonon and natural isotope scattering, and is a mean over directions unless one is named. Relaxation times were summed over a mesh of 29,791 wavevectors, except in the three lowest branches, which our own script summed over 6,000 distinct ones that crowd towards Γ. There the three- and four-phonon rates are interpolated, with the three-phonon ones near Γ calculated on meshes two and four times as fine. For longer waves than were calculated, both are taken to fall as the square of the frequency. What the full solution of the Boltzmann equation adds to the relaxation times' result was taken from a mesh of 9,261 wavevectors, and the tunnelling between branches was added."], "known_error": "This method missed our pass mark against measurements at 300 K. For 11 impurities that give few free carriers, r²SCAN's added thermal resistivity is typically off by a factor of 1.6, either way, where the mark was 1.5. The worst three are off by 2.5 to 3, and the conductivity itself typically by 22%. Of 21 pairs of their samples that differ clearly, 15 are in the right order. A twelfth impurity gave no result. It's much worse for dopants that give free carriers. For five in Si, 3C-SiC and GaN, the measured added resistivity is typically four times r²SCAN's, and can be far more, probably because the carriers' own scattering is left out. So these values aren't those of a crystal with that many free carriers. The change in the force constants is cut off beyond the nearest atoms, in every method alike. Against r²SCAN's own forces for a frozen sound wave, on ten dopants, that put the bonds' part of the scattering off by about 10% in the middle of the acoustic band, and by a typical factor of 1.5 (2.7 at worst) at the lowest frequencies tested, either way. Against published calculations of 12 defects, r²SCAN's added resistivity is within 40% for nine. For three shallow dopants it's about two to four times smaller than theirs, which we haven't explained."}, "results": {"r²SCAN": {"mean_conductivity_at_300_K_without_free_carriers_W_per_m_K": {"pure": 159, "1e17 per cm³": 158, "1e18 per cm³": 151, "1e19 per cm³": 121, "1e20 per cm³": 59.2, "1e21 per cm³": 17.8}, "defects_per_cm3_that_lower_it_by": {"a tenth": 2.6e+18, "half": 4.8e+19}, "with_1e20_defects_per_cm3": {"fall_at_300_K_percent": 63, "added_thermal_resistivity_at_300_K_m_K_per_kW": 11, "conductivity_at_300_K_with_part_of_the_scattering_W_per_m_K": {"the change of mass alone": 92.8, "the change of the bonds alone": 70.5}, "other_conductivities_W_per_m_K": {"at 200 K": {"pure": 285, "with_defects": 79.7}, "at 400 K": {"pure": 110, "with_defects": 48.5}, "at 600 K": {"pure": 67.1, "with_defects": 35.8}, "with boundaries that limit free paths to 20 nm, at 300 K": {"pure": 17.9, "with_defects": 13.0}, "with boundaries that limit free paths to 100 nm, at 300 K": {"pure": 46.2, "with_defects": 23.4}, "with boundaries that limit free paths to 1000 nm, at 300 K": {"pure": 95.0, "with_defects": 33.6}}, "below_which_half_of_the_heat_is_carried_by_relaxation_times_at_300_K": {"frequency_THz": {"pure": 3.1}, "free_path_nm": {"pure": 370}}, "mean_scattering_rates_of_phonons_at_300_K_per_ns": {"1 THz": {"by_their_mass_alone": 0.099, "in_the_pure_crystal": 0.95}, "1.5 THz": {"by_their_mass_alone": 0.61, "in_the_pure_crystal": 2.5}, "2 THz": {"in_the_pure_crystal": 5.5}, "3 THz": {"by_their_mass_alone": 60, "in_the_pure_crystal": 14}, "4 THz": {"by_their_mass_alone": 89, "in_the_pure_crystal": 41}, "6 THz": {"by_their_mass_alone": 44, "in_the_pure_crystal": 53}}}, "lowest_resonance": {"frequency_THz": 2.0}, "the_guest's_neighbours": [{"to": "4 Si", "distance_Å": 2.72, "stretching_constant_eV_per_Å2": -0.2}], "Si's_neighbours_in_the_pure_crystal": [{"to": "4 Si", "distance_Å": 2.36, "stretching_constant_eV_per_Å2": 7.8}], "principal_stiffnesses_against_moving_that_atom_alone_eV_per_Å2": {"Br": [1.7, 1.7, 1.7], "Si in the pure crystal": [13.8, 13.8, 13.8]}}, "HSE06": {"mean_conductivity_at_300_K_without_free_carriers_W_per_m_K": {"pure": 167, "1e17 per cm³": 166, "1e18 per cm³": 158, "1e19 per cm³": 126, "1e20 per cm³": 61.2, "1e21 per cm³": 18.3}, "defects_per_cm3_that_lower_it_by": {"a tenth": 2.3e+18, "half": 4.5e+19}, "with_1e20_defects_per_cm3": {"fall_at_300_K_percent": 63, "added_thermal_resistivity_at_300_K_m_K_per_kW": 10, "conductivity_at_300_K_with_part_of_the_scattering_W_per_m_K": {"the change of mass alone": 97.5, "the change of the bonds alone": 72.7}, "other_conductivities_W_per_m_K": {"at 200 K": {"pure": 302, "with_defects": 82.5}, "at 400 K": {"pure": 116, "with_defects": 50.2}, "at 600 K": {"pure": 70.9, "with_defects": 37.2}, "with boundaries that limit free paths to 20 nm, at 300 K": {"pure": 18.1, "with_defects": 13.1}, "with boundaries that limit free paths to 100 nm, at 300 K": {"pure": 46.6, "with_defects": 23.4}, "with boundaries that limit free paths to 1000 nm, at 300 K": {"pure": 97.0, "with_defects": 33.6}}, "below_which_half_of_the_heat_is_carried_by_relaxation_times_at_300_K": {"frequency_THz": {"pure": 3.0}, "free_path_nm": {"pure": 440}}, "mean_scattering_rates_of_phonons_at_300_K_per_ns": {"1 THz": {"by_their_mass_alone": 0.097, "in_the_pure_crystal": 0.88}, "1.5 THz": {"by_their_mass_alone": 0.6}, "2 THz": {"by_their_mass_alone": 2.6}, "3 THz": {"by_their_mass_alone": 61, "in_the_pure_crystal": 13}, "4 THz": {"in_the_pure_crystal": 39}, "6 THz": {"by_their_mass_alone": 43, "in_the_pure_crystal": 56}}}, "lowest_resonance": {"frequency_THz": 2.1}, "the_guest's_neighbours": [{"to": "4 Si", "distance_Å": 2.7, "stretching_constant_eV_per_Å2": -0.1}], "Si's_neighbours_in_the_pure_crystal": [{"to": "4 Si", "distance_Å": 2.35, "stretching_constant_eV_per_Å2": 8.1}], "principal_stiffnesses_against_moving_that_atom_alone_eV_per_Å2": {"Br": [1.8, 1.8, 1.8], "Si in the pure crystal": [14.3, 14.3, 14.3]}}, "PBEsol": {"mean_conductivity_at_300_K_without_free_carriers_W_per_m_K": {"pure": 127, "1e17 per cm³": 126, "1e18 per cm³": 121, "1e19 per cm³": 97.7, "1e20 per cm³": 50.9, "1e21 per cm³": 16.3}, "defects_per_cm3_that_lower_it_by": {"a tenth": 2.6e+18, "half": 5.5e+19}, "with_1e20_defects_per_cm3": {"fall_at_300_K_percent": 60, "added_thermal_resistivity_at_300_K_m_K_per_kW": 12, "conductivity_at_300_K_with_part_of_the_scattering_W_per_m_K": {"the change of mass alone": 78.8, "the change of the bonds alone": 59.5}, "other_conductivities_W_per_m_K": {"at 200 K": {"pure": 231, "with_defects": 70.0}, "at 400 K": {"pure": 87.3, "with_defects": 40.9}, "at 600 K": {"pure": 52.9, "with_defects": 29.6}, "with boundaries that limit free paths to 20 nm, at 300 K": {"pure": 15.3, "with_defects": 11.2}, "with boundaries that limit free paths to 100 nm, at 300 K": {"pure": 36.2, "with_defects": 19.2}, "with boundaries that limit free paths to 1000 nm, at 300 K": {"pure": 73.1, "with_defects": 27.7}}, "below_which_half_of_the_heat_is_carried_by_relaxation_times_at_300_K": {"frequency_THz": {"pure": 2.6}, "free_path_nm": {"pure": 540}}, "mean_scattering_rates_of_phonons_at_300_K_per_ns": {"1 THz": {"by_their_mass_alone": 0.12, "in_the_pure_crystal": 1.1}, "1.5 THz": {"by_their_mass_alone": 0.8, "in_the_pure_crystal": 2.8}, "2 THz": {"by_their_mass_alone": 4.0, "in_the_pure_crystal": 6.3}, "3 THz": {"in_the_pure_crystal": 21}, "4 THz": {"by_their_mass_alone": 53, "in_the_pure_crystal": 66}, "6 THz": {"by_their_mass_alone": 37, "in_the_pure_crystal": 84}}}, "lowest_resonance": {"frequency_THz": 2.1}, "the_guest's_neighbours": [{"to": "4 Si", "distance_Å": 2.7, "stretching_constant_eV_per_Å2": 0.3}], "Si's_neighbours_in_the_pure_crystal": [{"to": "4 Si", "distance_Å": 2.35, "stretching_constant_eV_per_Å2": 7.7}], "principal_stiffnesses_against_moving_that_atom_alone_eV_per_Å2": {"Br": [1.9, 1.9, 1.9], "Si in the pure crystal": [13.1, 13.1, 13.1]}}}, "structure": {"host": {"cell_in_Å": {"r²SCAN": {"a": 5.44}, "HSE06": {"a": 5.432}, "PBEsol": {"a": 5.436}}, "sites_in_r²SCAN": [["Si", "8a", 0.125, 0.125, 0.125]], "origin_choice": 2, "starting_structure": "a measured one from the Crystallography Open Database"}, "the_guest's_place_in_r²SCAN_as_fractions_of_the_cell": [0.125, 0.125, 0.125], "nearby_atoms_in_r²SCAN_in_Å_from_the_guest_with_x_along_a_and_y_in_the_plane_of_a_and_b": [["Br", 0.0, 0.0, 0.0], ["Si", 1.57, -1.57, 1.57], ["Si", 1.57, 1.57, -1.57], ["Si", -1.57, 1.57, 1.57], ["Si", -1.57, -1.57, -1.57], ["Si", 0.03, 2.76, 2.76], ["Si", 0.03, -2.76, -2.76], ["Si", -2.76, -2.76, 0.03], ["Si", -2.76, -0.03, 2.76], ["Si", 2.76, 2.76, 0.03], ["Si", 2.76, -0.03, -2.76], ["Si", -0.03, 2.76, -2.76], ["Si", -2.76, 0.03, -2.76], ["Si", -2.76, 2.76, -0.03], ["Si", -0.03, -2.76, 2.76], ["Si", 2.76, -2.76, -0.03], ["Si", 2.76, 0.03, 2.76]]}, "notes": {"on all the methods": ["These values are for this defect alone, spread at random, with no clusters or precipitates. The higher concentrations may be far more than the crystal can dissolve.", "A charged defect comes with free carriers or with other defects that balance its charge, and their own scattering is left out, as is any heat that carriers conduct. For a shallow dopant, the free carriers can scatter more than the dopant does.", "Spin–orbit coupling is left out.", "In r²SCAN, the added resistivity at 1e20 per cm³ changes by 2.6% without the finest mesh of wavevectors, by relaxation times.", "The pure crystal's own force constants and scattering rates were calculated once beforehand, in 83 core-hours, which the runs below leave out.", "VASP prints its BRMIX warning once in a charged cell's first, rough run, since that starts from neutral atoms' density. That one is harmless."], "on r²SCAN": ["Left free, it lost some of the symmetry of r²SCAN's structure in the small supercell, but gained only 7 meV by that. The single k-point lacks that symmetry too and is the likely cause, so it was relaxed again with the symmetry held, and that is the structure used."], "on HSE06": ["Left free, it lost some of the symmetry of r²SCAN's structure in the small supercell, but gained under 1 meV by that. The single k-point lacks that symmetry too and is the likely cause, so it was relaxed again with the symmetry held, and that is the structure used."], "on PBEsol": ["Left free, it lost some of the symmetry of r²SCAN's structure in the small supercell, but gained only 2 meV by that. The single k-point lacks that symmetry too and is the likely cause, so it was relaxed again with the symmetry held, and that is the structure used."]}, "run_times": ["r²SCAN relaxation in VASP, 3 runs (64 to 216 atoms): 471 to 689 s each on 32 vCPUs (Intel Xeon).", "r²SCAN relaxation in VASP (64 atoms): 55 s on 16 vCPUs (Intel Xeon).", "r²SCAN force constants in VASP (64 atoms): 370 s on 16 vCPUs (AMD EPYC).", "the change in the force constants, and the supercell's stability, 4 runs: 1 to 2 s each on 4 vCPUs (AMD EPYC).", "r²SCAN force constants in VASP, 3 runs (216 atoms): 855 to 1,014 s each on 32 vCPUs (Intel Xeon).", "the change in the force constants, matched between the supercells, 3 runs: 1 to 3 s each on 4 vCPUs (AMD EPYC, Intel Xeon).", "the T-matrix, and the Boltzmann equation in phono3py, 3 runs: 338 to 431 s each on 16 vCPUs (AMD EPYC, Intel Xeon).", "the scattering's phase shifts, for any resonances, 3 runs: 66 to 114 s each on 16 vCPUs (AMD EPYC, Intel Xeon).", "HSE06 relaxation in VASP, 2 runs (64 atoms): 255 to 402 s each on 16 vCPUs (AMD EPYC).", "HSE06 force constants in VASP (64 atoms): 814 s on 16 vCPUs (AMD EPYC).", "PBEsol relaxation in VASP, 2 runs (64 atoms): 41 to 78 s each on 16 vCPUs (Intel Xeon).", "PBEsol force constants in VASP (64 atoms): 127 s on 16 vCPUs (Intel Xeon)."]}